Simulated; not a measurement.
{"property": "core-level binding energies and their shifts (XPS)", "surface": "bare α-Al₂O₃(0001)", "species": "SiH3(NSi2H6) (trisilylamine), after a reaction on the surface. It is split into H8NSi3 (bonded to the surface's Al and O) and H (bonded to the surface's Al). Within the adsorbate 1 Si–H bond opened. Within the slab 1 Al–O bond formed.", "structure_from": "r²SCAN+rVV10 in our DFT code relaxed it, after a search with a learned potential. That search was for the whole adsorbate and met this product on the way, so other products may lie lower, and the barrier to it wasn't calculated. In that functional it lies at -2.51 eV from the clean slab and the free adsorbate.", "series": ["Core levels of the products of the adsorption of the monoaminosilanes on bare α-Al₂O₃(0001), changing the amino group", "Core levels of the products of the adsorption of SiH3(NSi2H6) on bare oxides, changing the oxide", "Core levels of the products of the adsorption of SiH3(NSi2H6) on α-Al₂O₃(0001), changing how the surface is ended"], "slab": "The slab was cut from the bulk crystal, with 4 Al–O₃–Al layers, of which the lowest is held. Its back is bare and relaxed. Here its cell has 56 Al, 84 O, 3 Si, 9 H and N in all, on 1.37 nm², which makes 0.73 of the added species per nm².", "definition": "A binding energy is the energy that takes one electron out of that atom's core shell, with the other electrons relaxed and the nuclei held, as in the main line of an X-ray photoelectron spectrum (XPS). It counts from the clean face's vacuum level, with the substrate's own lines held where they are on the clean face, as spectra are aligned in practice. A measured spectrum counts from the sample's Fermi level, and so lies several eV lower, so it's the distances between the lines here, the substrate's included, that compare with one. A shift is this line less the other, so that a positive one is a higher binding energy. Its initial-state part is the change in the depth of the shell's Kohn–Sham level without a hole, and its final-state part is the rest, which is negative where the hole is better screened. Satellites, multiplets and vibrations are left out.", "method": "Plane-wave PAW DFT in VASP 6.6.1, in r²SCAN, HSE06 and PBEsol, all on that one structure, with a cutoff of 450 eV, real-space projectors, Gaussian smearing of 0.05 eV, the Γ point, and the Coulomb kernel cut off across the vacuum. The PAW files are Al_GW, O, Si_GW, H and N_GW. Each energy is the difference of two self-consistent total energies, with and without the hole (ΔSCF). The hole is spherical and has no spin, and the rest of the core is frozen. The runs have no spin. The electron leaves the slab. Our own classical correction turns the thin slab, with a hole in every cell, into a thick solid with one hole. It treats the hole as a charge in a layered dielectric (after Komsa and Pasquarello, Phys. Rev. Lett. 110, 095505, 2013), whose permittivity is the slab's own answer to a field in r²SCAN. With a hole the bands' fillings are held, with few or no empty bands, so VASP's warnings of too few bands and of their order are expected. The energy is minimised until a step gains under 3 meV, or for at most 16 steps (twice, if those still gain over 30), in PBEsol from the ground state's orbitals, and then in each other functional from the last one's. That aims at the state which grows out of the ground state, though where the hole pulls an empty level down, electrons can drift into it. Charges are Bader's, from critic2, and count the hole's own. They're only a rough guide to a shift, since a hole makes its atom's basin swell, and the border between two atoms of one element moves easily. So a species' gain of Bader electrons overstates what the hole draws from the slab, most of all where its atom is bonded to the surface. A bond here is a distance within about 0.4 Å of the sum of two covalent radii. For H that is 0.3 Å, so a line's fragment may be named without an H that bridges to the surface.", "scale": "The calculation gives only differences, so each functional is made to match one measured line of each element, which no shift depends on: Si 2p3/2 at 107.1 eV in SiH4 gas (our estimate from the 107.3 eV that Ozaki et al., 2016 give for Si 2p, which we take for the doublet's centre); N 1s at 405.52 eV in NH3 gas (as given by Jana and Herbert, 2023); O 1s at 539.9 eV in H2O gas (as given by Ozaki et al., 2016); Al 2p3/2 at 72.7 eV from the Fermi level in aluminium (as given by Preobrajenski et al., 2021), with HSE06 made to match r²SCAN on AlCl3 gas instead. ", "known_errors": "Our lab check was on OH, water and small molecules on oxides, half of them on TiO₂. r²SCAN missed 14 measured shifts between two lines of one element in one sample by 0.30 eV on average, or 11% of their mean size (HSE06 by 0.31 eV and PBEsol by 0.29 eV), and by 1.1 at most, and had the right sign in 14 of the 14 of 0.2 eV or more. It missed 4 distances between lines of unlike elements by 0.34 eV on average, or 0.16% (HSE06 by 0.26 eV and PBEsol by 0.53 eV), and by 0.5 at most. That met our own marks. It had no case like this one, with such a species on this sort of substrate, so these values' errors may be larger. The scale of Al is set in a metallic crystal, and carries over to other materials less well. On such scales r²SCAN's binding energies of gases were off from measurements by -0.1 to +0.1 eV for Sn, -1.2 to -0.3 eV for Ti, -1.1 to -0.3 eV for Cr, +0.3 to +0.4 eV for Fe and +0.2 to +0.9 eV for Co (at most 0.3%), and no other element was tested. A distance between such a line and another element's has that error too, and shifts between like compounds should be surer. On the molecules by which we chose the PAW files, r²SCAN's shifts differed on average from those of all-electron PySCF, whose whole core relaxes, by 0.18 eV for Si (7%; 6 molecules; 0.11 eV in the final-state part alone), 0.04 eV for N (1%; 8 molecules; 0.02 eV in the final-state part alone), 0.03 eV for O (2%; 8 molecules; 0.05 eV in the final-state part alone) and 0.15 eV for Al (6%; 6 molecules; 0.09 eV in the final-state part alone). In tests on a few insulators and semiconductors, a line moved by 0.03 eV on average and 0.16 at most with the holes twice as far apart, at the same coverage (21 holes, in PBEsol); by 0.03 eV on average and 0.10 at most with a thicker slab (9 holes, in PBEsol); by 0.01 eV on average and 0.08 at most with a finer k-mesh (15 holes, in PBEsol); by 0.03 eV on average and 0.13 at most with a cutoff of 600 eV and exact projectors (9 holes, in r²SCAN). Between our thin slabs of one compound, the distance of the substrate's own lines from each other varies by up to about 0.4 eV (0.7 in SrTiO₃). No shift of a surface species from a free molecule was checked against measurements, and such a one also has the error of the face's vacuum level. The lines are for this coverage, and include the field of the species in the other cells. In three PBEsol tests outside metals, a quarter of the coverage moved a line by 0.14 to 0.37 eV, or 14 to 27% of the species' change to the vacuum level. A line also depends on its structure: bonds 0.02 Å shorter moved one molecule's Hf 4f by 0.22 eV.", "not_calculated": "The lines of 1 further sort of atom in or beside the species.", "substrate": {"about": "Its own lines are of a hole on one atom near the clean slab's middle, which is only 3 Å under its outermost atoms, moved by their initial-state shifts to the mean of that element's atoms there.", "binding_energy_eV": {"Al 2p3/2": {"r²SCAN": 78.69, "HSE06": 78.57, "PBEsol": 78.47}, "O 1s": {"r²SCAN": 535.34, "HSE06": 535.24, "PBEsol": 535.46}}, "electronic_permittivity_in_the_slab's_middle_in_r²SCAN": 3.2, "change_of_the_vacuum_level_from_the_clean_face's_in_r²SCAN_eV": 0.7}, "lines": [{"line": "Si 2p3/2", "atom": "Si1", "which_is": "Si in H8NSi3, bonded to 2 H and N, and to 3 O of the surface", "atoms_like_it_with_itself": 1, "bond_lengths_ang": {"H": [1.48, 1.5], "N": [2.04], "surface O": [1.83, 1.86, 2.02]}, "height_over_the_clean_face's_outermost_heavy_atom_ang": 1.1, "binding_energy_eV": {"r²SCAN": 106.25, "HSE06": 106.29, "PBEsol": 106.1}, "shifts": [{"from": "free SiH3(NSi2H6)'s Si bonded to 3 H and N", "eV": {"r²SCAN": -0.91, "HSE06": -0.86, "PBEsol": -1.0}, "initial-state_part_in_r²SCAN_eV": 0.44, "final-state_part_in_r²SCAN_eV": -1.35}], "in_r²SCAN": {"bader_charge_without_and_with_the_hole_e": [2.94, 2.41], "species'_gain_of_bader_electrons_with_the_hole": 0.5, "correction_for_the_hole's_images_already_included_eV": 2.4}}, {"line": "N 1s", "atom": "N2", "which_is": "N in H8NSi3, bonded to 3 Si, and to Al of the surface", "atoms_like_it_with_itself": 1, "bond_lengths_ang": {"Si": [1.77, 1.77, 2.04], "surface Al": [1.91]}, "height_over_the_clean_face's_outermost_heavy_atom_ang": 2.1, "binding_energy_eV": {"r²SCAN": 402.63, "HSE06": 402.66, "PBEsol": 402.78}, "shifts": [{"from": "free SiH3(NSi2H6)'s N bonded to 3 Si", "eV": {"r²SCAN": -1.24, "HSE06": -1.22, "PBEsol": -1.22}, "initial-state_part_in_r²SCAN_eV": -0.09, "final-state_part_in_r²SCAN_eV": -1.15}], "in_r²SCAN": {"bader_charge_without_and_with_the_hole_e": [-2.33, -1.75], "species'_gain_of_bader_electrons_with_the_hole": 0.17, "correction_for_the_hole's_images_already_included_eV": 2.51}}, {"line": "Si 2p3/2", "atom": "Si3", "which_is": "Si in H8NSi3, bonded to 3 H and N", "atoms_like_it_with_itself": 2, "bond_lengths_ang": {"H": [1.47, 1.48, 1.48], "N": [1.77]}, "height_over_the_clean_face's_outermost_heavy_atom_ang": 2.9, "binding_energy_eV": {"r²SCAN": 105.68, "HSE06": 105.69, "PBEsol": 105.63}, "shifts": [{"from": "free SiH3(NSi2H6)'s Si bonded to 3 H and N", "eV": {"r²SCAN": -1.48, "HSE06": -1.46, "PBEsol": -1.47}, "initial-state_part_in_r²SCAN_eV": -0.53, "final-state_part_in_r²SCAN_eV": -0.95}], "in_r²SCAN": {"bader_charge_without_and_with_the_hole_e": [2.73, 1.98], "species'_gain_of_bader_electrons_with_the_hole": 0.13, "range_of_the_like_atoms'_initial-state_shifts_from_this_one_eV": [0.0, 0.05], "correction_for_the_hole's_images_already_included_eV": 2.58}}, {"line": "O 1s", "atom": "O4", "which_is": "surface O bonded to 3 Al, and to Si of the species", "atoms_like_it_with_itself": 1, "bond_lengths_ang": {"Al": [1.88, 1.9, 2.01], "species Si": [2.02]}, "height_over_the_clean_face's_outermost_heavy_atom_ang": 0.0, "binding_energy_eV": {"r²SCAN": 535.67, "HSE06": 535.57, "PBEsol": 535.77}, "shifts": [{"from": "the substrate's own line", "eV": {"r²SCAN": 0.33, "HSE06": 0.33, "PBEsol": 0.31}, "initial-state_part_in_r²SCAN_eV": 0.39, "final-state_part_in_r²SCAN_eV": -0.06}], "in_r²SCAN": {"bader_charge_without_and_with_the_hole_e": [-1.67, -0.97], "correction_for_the_hole's_images_already_included_eV": 2.27}}, {"line": "O 1s", "atom": "O5", "which_is": "surface O bonded to 3 Al, and to Si of the species", "atoms_like_it_with_itself": 2, "bond_lengths_ang": {"Al": [1.79, 1.89, 2.01], "species Si": [1.86]}, "height_over_the_clean_face's_outermost_heavy_atom_ang": -0.1, "binding_energy_eV": {"r²SCAN": 536.38, "HSE06": 536.3, "PBEsol": 536.47}, "shifts": [{"from": "the substrate's own line", "eV": {"r²SCAN": 1.04, "HSE06": 1.06, "PBEsol": 1.0}, "initial-state_part_in_r²SCAN_eV": 0.86, "final-state_part_in_r²SCAN_eV": 0.18}], "in_r²SCAN": {"bader_charge_without_and_with_the_hole_e": [-1.68, -0.98], "correction_for_the_hole's_images_already_included_eV": 2.24}}, {"line": "Al 2p3/2", "atom": "Al6", "which_is": "surface Al bonded to 3 O, and to N of the species", "atoms_like_it_with_itself": 1, "bond_lengths_ang": {"O": [1.71, 1.72, 1.82], "species N": [1.91]}, "height_over_the_clean_face's_outermost_heavy_atom_ang": 0.4, "binding_energy_eV": {"r²SCAN": 78.52, "HSE06": 78.44, "PBEsol": 78.39}, "shifts": [{"from": "the substrate's own line", "eV": {"r²SCAN": -0.17, "HSE06": -0.13, "PBEsol": -0.08}, "initial-state_part_in_r²SCAN_eV": -0.38, "final-state_part_in_r²SCAN_eV": 0.21}], "in_r²SCAN": {"bader_charge_without_and_with_the_hole_e": [2.47, 2.9], "correction_for_the_hole's_images_already_included_eV": 2.32}}, {"line": "Al 2p3/2", "atom": "Al7", "which_is": "surface Al bonded to H and 3 O", "atoms_like_it_with_itself": 1, "bond_lengths_ang": {"H": [1.58], "O": [1.75, 1.77, 1.9]}, "height_over_the_clean_face's_outermost_heavy_atom_ang": 0.6, "binding_energy_eV": {"r²SCAN": 77.63, "HSE06": 77.55, "PBEsol": 77.56}, "shifts": [{"from": "the substrate's own line", "eV": {"r²SCAN": -1.07, "HSE06": -1.02, "PBEsol": -0.92}, "initial-state_part_in_r²SCAN_eV": -1.35, "final-state_part_in_r²SCAN_eV": 0.28}], "in_r²SCAN": {"bader_charge_without_and_with_the_hole_e": [2.41, 2.73], "correction_for_the_hole's_images_already_included_eV": 2.31}}, {"line": "O 1s", "atom": "O8", "which_is": "surface O bonded to 5 Al", "atoms_like_it_with_itself": 1, "bond_lengths_ang": {"Al": [1.89, 1.98, 1.99, 2.11, 2.19]}, "height_over_the_clean_face's_outermost_heavy_atom_ang": -2.1, "binding_energy_eV": {"r²SCAN": 535.85, "HSE06": 535.75, "PBEsol": 535.96}, "shifts": [{"from": "the substrate's own line", "eV": {"r²SCAN": 0.51, "HSE06": 0.51, "PBEsol": 0.49}, "initial-state_part_in_r²SCAN_eV": 0.6, "final-state_part_in_r²SCAN_eV": -0.09}], "in_r²SCAN": {"bader_charge_without_and_with_the_hole_e": [-1.7, -0.99], "correction_for_the_hole's_images_already_included_eV": 2.13}}], "agreement_of_the_functionals": {"shifts_whose_sign_they_agree_on": 7, "shifts_whose_sign_they_disagree_on": 0, "other_shifts_within_0.1_eV_of_zero_in_one_or_more": 1, "their_mean_span": "0.06 eV, or 8% of the shifts' mean size"}, "clean_face's_top_atoms'_binding_energies_in_r²SCAN_eV": ["Al bonded to 3 O, 0.0 Å deep: 79.04", "O bonded to 3 Al, 0.1 Å deep: 535.48", "Al bonded to 6 O, 1.0 Å deep: 78.19", "Al bonded to 6 O, 1.3 Å deep: 78.65"], "structure": {"about": "In Å, with z along the outward normal. The atoms with lines are numbered, and the rest of the species and the slab's nearest atoms follow.", "cell_ang": [[12.576, 0.0, 0.0], [-6.288, 10.891, 0.0], [0.0, 0.0, 22.0]], "atoms": ["Si1 0.00 0.00 0.00", "N2 -1.47 1.06 0.94", "Si3 -2.78 0.18 1.74", "O4 -1.21 -1.10 -1.18", "O5 1.19 -0.66 -1.26", "Al6 -1.97 1.84 -0.73", "Al7 -1.06 -2.89 -0.54", "O8 2.74 -1.17 -3.25", "Si -0.61 2.08 2.10", "H -1.66 2.76 2.92", "H 0.17 3.12 1.39", "H 0.23 1.27 3.00", "H 1.03 0.87 0.65", "H -0.01 -1.14 0.94", "H -3.07 -1.09 1.06", "H -2.36 -0.08 3.14", "H -4.00 1.03 1.76", "H -1.20 -3.05 1.03", "O -3.19 0.80 -1.33", "O -2.19 3.46 -1.27", "O -2.29 -3.82 -1.35", "O 0.46 -3.37 -1.30", "Al 2.63 0.29 -1.74", "O -0.38 1.19 -1.33", "Al -2.79 -0.74 -2.12", "Al 2.57 0.31 -4.40", "Al 1.60 -2.31 -2.09", "Al 4.39 -1.77 -2.35", "Al -0.17 -0.24 -2.67", "Al 1.62 -2.32 -4.74", "O 3.15 -2.70 -1.25", "O 0.27 -1.81 -3.47", "O -3.92 -1.83 -1.27", "O 4.17 -0.29 -1.27", "O 2.28 1.94 -1.36", "O 1.95 -3.70 -3.42", "O 3.79 1.26 -3.37", "O 1.08 0.90 -3.44", "O -1.72 0.23 -3.47", "O 1.45 -0.68 -5.61", "O 0.37 3.89 -1.26"]}, "run_times": ["the ground state of a slab in VASP, in PBEsol and then r²SCAN and then HSE06, with its answer to a field (153 atoms): 1,331 s on 16 vCPUs (AMD EPYC).", "a core hole of a slab in VASP, in PBEsol and then r²SCAN and then HSE06, 8 runs (153 atoms): 815 to 1,317 s each on 16 vCPUs (AMD EPYC, Intel Xeon)."]}